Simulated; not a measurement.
{"formula": "Zr3Ag2", "space_group": "I4/mmm", "property": "relaxed structure and formation energy", "method": {"name": "r²SCAN", "program": "dft", "known_error": "On alloys and other crystals with few anions or none in our tests, it missed measured formation enthalpies by 0.05 eV per atom and volumes by 1.5% on average. Its competing phases and elements may have used any of our builds. Put on one zero, their energies agreed within 0.13 meV per atom in nine of ten, but about one magnetic run in fifty ended in another state."}, "notes": ["A learned potential took the relaxation's first steps, and DFT finished it. No distortion of lower symmetry was looked for, except any that an order of spins or orbitals brings, so the crystal may be unstable against one.", "The hull is built from a list of measured and predicted phases of these elements, in the same method. Most of those were relaxed by a learned potential and then loosely by DFT, which in a few left the potential's cell as it was.", "In our tests the cohesive energies of 22 transition metals missed by 0.4 eV per atom on average, and a compound carries its elements' errors in proportion.", "The states at the Fermi level are averaged over about 0.1 eV.", "A label such as Zr1 counts that element's sites, in the structure's order.", "The formation energy is relative to ω-Zr (lower in r²SCAN than its usual form) and fcc Ag."], "values": {"formation_energy_eV_per_atom": -0.063, "energy_above_hull_meV_per_atom": 44, "cohesive_energy_eV_per_atom": 4.63, "band_gap_eV": 0.0, "states_at_fermi_level_per_eV_per_atom": 0.88, "unenhanced_sommerfeld_coefficient_mJ_per_K2_per_mol_of_atoms": 2.08, "density_g_per_cm3": 7.89, "volume_Å3_per_atom": 20.61, "magnetic_order": "none", "dimensions_of_bonding": 3, "is_polar": false, "nearest_neighbours_Å": {"Ag–Ag": 2.86, "Zr–Ag": 2.94, "Zr–Zr": 3.12}, "neighbours": {"Zr1": "12 Zr (8 at 3.12 and 4 at 3.43 Å)", "Zr2": "5 Ag (4 at 2.94 and 1 at 3.16 Å) and 8 Zr (4 at 3.12 and 4 at 3.43 Å)", "Ag": "4 Ag at 2.86 Å and 5 Zr (4 at 2.94 and 1 at 3.16 Å)"}, "lowest_mixture_of_other_formulas": [{"formula": "Zr2Ag", "space_group": "I4/mmm", "share_of_atoms": 0.6, "formation_energy_eV_per_atom": -0.097, "structure_is_from": "the Materials Project"}, {"formula": "ZrAg", "space_group": "P4/nmm", "share_of_atoms": 0.4, "formation_energy_eV_per_atom": -0.123, "structure_is_from": "the Materials Project"}], "energy_above_that_mixture_meV_per_atom": 44}, "structure": {"cell": {"a": 3.435, "c": 17.472}, "sites": [["Zr", "2a", 0, 0, 0], ["Zr", "4e", 0, 0, 0.3877], ["Ag", "4e", 0, 0, 0.2069]], "relaxed_in": "r²SCAN", "before_relaxation": {"source": "a guess, made by putting other elements into a known structure and scaling its cell", "space_group": "I4/mmm", "cell": {"a": 3.482, "c": 17.51}, "sites": [["Zr", "2a", 0, 0, 0], ["Zr", "4e", 0, 0, 0.3866], ["Ag", "4e", 0, 0, 0.2078]]}}, "notes_on_the_results": {"notes": ["Another structure of this formula, one from Alexandria in space group I4/mmm too but with its atoms arranged differently, lies 18 meV per atom above the crystal.", "No lower state came from starting with parallel or opposed spins."]}, "run_times": {"relaxation_and_ground_state": ["The learned potential PET-MAD, first guess at the structure, which DFT may not use (5 atoms): 11 s on 4 vCPUs (AMD EPYC).", "r²SCAN single point, 17 runs: from 6 s (5 atoms, 324 k-points, light settings) to 40 s (10 atoms, 200 k-points, spin-polarised, light settings) on 4 vCPUs (AMD EPYC), summing to 4.3 min.", "r²SCAN relaxation, 2 runs (5 atoms, 5 steps): 14 s (512 k-points) and 14 s (800 k-points) on 4 vCPUs (AMD EPYC).", "r²SCAN single point with band energies (5 atoms, 512 k-points, bands at 198 k-points): 14 s on 4 vCPUs (AMD EPYC).", "Together these used 21 vCPU-minutes."]}}